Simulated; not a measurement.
{"formula": "LaIrF7", "space_group": "P2_1/c", "property": "lattice thermal conductivity", "of": {"temperature_K": 300}, "method": {"name": "the phonons' Boltzmann equation with three-phonon, four-phonon and isotope scattering but none by spins, and wave-like tunnelling between branches, on forces from r²SCAN", "program": "The DFT code, phono3py 4.13 and FourPhonon 1.3, with our own scripts for the force constants", "known_error": "Our test against measurement left out runs that failed such a check."}, "notes": ["The crystal is taken as perfectly ordered, and any mixing of its elements on one kind of site, as in a solid solution, would usually lower the conductivity, and greatly if their masses differ widely.", "The forces are those of the antiferromagnetic state that was calculated, at 0 K. Heat that the spins carry is left out, and so is their scattering of phonons. That scattering would lower the lattice's part, above all where the spins are disordered. In our test at 300 K, MnF₂, MnO and MnTe, and NiO and Fe₂O₃ with a U, came out at 0.7 to 1.4 times their measured conductivities, but Cr₂O₃ at 3.4 times.", "An element's sites are numbered in the order in which the structure lists them.", "Wavevectors q are in the reciprocal axes of the conventional cell.", "The values leave out spin–orbit coupling.", "The remaining notes are on the crystal's structure and ground state.", "With spin–orbit coupling a gap in r²SCAN is usually too narrow, so it needn't be nearer the real one than the gap without.", "The magnetic orders were compared without spin–orbit coupling, which is strong on Ir, and can change which is lowest.", "r²SCAN can choose the wrong magnetic order, or give one to a crystal that really has none."], "caution": "Some of these results are doubtful; see the notes after them.", "structure": {"cell": {"a": 9.299, "b": 5.6, "c": 12.555, "beta": 118.55}, "sites": [["La", "4e", 0.1906, 0.2463, 0.2663], ["Ir", "4e", 0.2725, 0.7454, 0.0429], ["F", "4e", 0.0379, 0.7424, 0.9513], ["F", "4e", 0.0395, 0.6046, 0.7323], ["F", "4e", 0.2575, 0.5566, 0.1699], ["F", "4e", 0.2683, 0.0301, 0.1267], ["F", "4e", 0.2901, 0.5617, 0.4178], ["F", "4e", 0.2814, 0.0433, 0.4625], ["F", "4e", 0.4927, 0.2342, 0.3639]], "relaxed_in": "r²SCAN", "starting_structure": "a guess, made by putting other elements into another crystal's structure, and relaxing or resizing it with learned potentials"}, "values": {"conductivity_W_per_m_K": null}, "ground_state": {"method": "r²SCAN", "program": "dft", "energy_above_hull_meV_per_atom": 0, "magnetic_order": "antiferromagnetic", "kind_of_order_is_decided_in_this_method": false}, "notes_on_the_results": {"notes": ["The conductivity isn't settled, since the fitted force constants miss the cubic forces by 28.8%, where the limit is 25%. That is a failure of the fit, which in a magnet or a metal can come of the electrons changing their state as the atoms move.", "The solution itself came to 1.19 W/(m K), as a mean over directions. That and the figures below may be far off, and count as no values. The force constants were fitted to the forces in 70 randomly displaced supercells, with Born charges found by perturbation theory with PBEsol+U, on the crystal as relaxed in that, with a U of 2.5 eV on Ir.", "By direction, the solution came to 1.07 W/(m K) along a, 1.26 along b and 1.28 along c, and its principal values are 1.02, 1.26 and 1.28. The lowest lies 2° from the normal to b and c.", "The heat capacity is 2.22 MJ/(m³ K). In displacements as large as classical thermal motion's, the cubic forces are 19% of the harmonic ones. The strongest bonds set that figure, which says little of a loosely held atom. Over all the modes, most of which carry little heat, the phonons' widths are on average 4.9% of their frequencies, and would be 3.2% without four-phonon scattering. Four-phonon collisions make 22% of the scattering of those that carry the heat.", "Half of the heat is carried by phonons below 30 cm⁻¹, and nine tenths below 150, in a spectrum that reaches 640 and whose widest gap runs from 290 to 333. Half is carried by free paths of over 14 nm, in modes that hold 0.51% of the heat capacity. Half is carried by phonons that are faster than 2.3 km/s, and half by those that live longer than 5.8 ps. These medians follow whichever modes still carry the heat, so more scattering can raise them.", "By frequency, in steps of 50 cm⁻¹ from zero, the shares of the heat are 78, 9, 3, 2, 1, 0, 1 and 2%, with 4% above 400. By branch, counted from the lowest at each wavevector, the first 6 carry 38, 25, 15, 2, 1 and 1%, and the other 102 together 19%.", "These are the 8 modes with the largest shares of the heat on this mesh of 135 wavevectors, each with its number of equivalent wavevectors, its frequency, speed and lifetime, and their joint share: branch 1 at q = (1/5, 1/9, −1/3), ×4, 16 cm⁻¹, 3.5 km/s, 16 ps, 8.1%; branch 1 at q = (0, 1/9, 1/3), ×4, 17 cm⁻¹, 2.6 km/s, 13 ps, 3.9%; branch 2 at q = (1/5, 1/9, −1/3), ×4, 21 cm⁻¹, 2.4 km/s, 13 ps, 3.2%; branch 2 at q = (1/5, 1/9, 0), ×4, 24 cm⁻¹, 2.8 km/s, 9.6 ps, 3.0%; branch 1 at q = (1/5, 0, −1/3), ×2, 17 cm⁻¹, 2.4 km/s, 17 ps, 2.8%; branch 2 at q = (0, 1/9, 1/3), ×4, 30 cm⁻¹, 3.2 km/s, 6.0 ps, 2.6%; branch 1 at q = (0, 1/9, 0), ×2, 11 cm⁻¹, 1.8 km/s, 44 ps, 2.6%; branch 2 at q = (0, 0, 1/3), ×2, 29 cm⁻¹, 3.0 km/s, 9.7 ps, 2.4%. The modes nearest Γ also stand for the longer waves that the mesh misses, so their shares, and those of the lowest frequencies, depend on the mesh. The four-phonon rates are sampled at random, so the lifetime and share of a mode that is scattered mostly that way can be far off.", "It would be 25% higher without four-phonon scattering, the same with one isotope of each element, and the same by relaxation times. Tunnelling between modes gives 31% of it, or 0.36 W/(m K), which is left out of the shares of the heat above. Our own correction for the longest sound waves, which phono3py's mesh samples poorly, gives 13% of the conductivity. In grains of 100 nm, whose walls scatter every phonon, it is 1.03 W/(m K), or 87% as much. That includes 0.36 W/(m K) of tunnelling, which was calculated again with the walls' scattering added to the modes' widths. Of the heat in those grains, tunnelling aside, half is carried below 33 cm⁻¹ and nine tenths below 189, and the lowest three branches carry 72%. With tunnelling, the conductivity within such a grain is 0.92 W/(m K) along a, 1.12 along b and 1.10 along c. Tunnelling isn't calculated again for the mean values without four-phonon scattering and with one isotope of each element, but is held at 0.36 W/(m K).", "By the fitted force constants, the lowest optical mode at Γ is 47 cm⁻¹, with 76% of its kinetic energy on F (20% on F6 and 15% on F5) and 23% on La; and the lowest mode of the waves that double the cell, at q = (1/2, 0, 0), is 23 cm⁻¹, moving the atoms mostly along b, with 42% of its kinetic energy on Ir, 30% on La and 28% on F. Under 40 cm⁻¹ the fit can be off by tens of cm⁻¹, and can hide a weak instability. A mode can be low because its atoms are heavy, so these shares needn't show which atom is held most loosely.", "At 300 K its phonons are strongly damped. Heat then also shifts their frequencies, which is left out, and can change the value by a third or more.", "A separate calculation of its harmonic spectrum, by frozen waves, found no imaginary mode at its own wavevectors.", "The remaining notes are on the crystal's structure and ground state.", "The magnetic order is undecided, since the lowest states are too close to rank with confidence.", "The gap depends on the order: in r²SCAN and on the same k-points, another state, with a net moment of 0.5 μB per formula unit, has a gap that is 0.11 eV narrower.", "The ground state's band edges weren't searched for again with spin–orbit coupling, so its gap with that may be too wide.", "Without a U, the gap in r²SCAN of a compound with moments on an open d shell can be several times too narrow."]}, "run_times": {"this_property": ["Drawing of randomly displaced supercells: 5 s on 4 vCPUs (AMD EPYC).", "r²SCAN single point, 74 runs (spin-polarised): from 2.2 min (108 atoms, 2×2×2 k-mesh) to 14 min (180 atoms, 4 k-points) on 16 vCPUs, summing to 7.9 h.", "PBEsol+U single point, 2 runs (36 atoms, 18 k-points, spin-polarised): 83 s to 1.9 min each on 4 vCPUs (Intel Xeon).", "PBEsol+U single point (36 atoms, 72 k-points, spin-polarised): 80 s on 16 vCPUs (Intel Xeon).", "PBEsol+U search for the lowest filling of the orbitals (36 atoms, 9 k-points, spin-polarised, light settings): 13 min on 4 vCPUs (Intel Xeon).", "PBEsol+U relaxation (36 atoms, 18 k-points, spin-polarised, 7 steps): 86 s on 16 vCPUs (Intel Xeon).", "PBEsol+U single point with band energies, 3 runs (36 atoms, 72 k-points, spin-polarised): from 1.7 min (bands at 22 k-points) to 2.2 min (bands at 56 k-points) on 16 vCPUs (Intel Xeon), summing to 5.9 min.", "PBEsol+U DFPT permittivity and Born charges with their ground state (36 atoms, 48 k-points, further k-points of its own for the field's response, spin-polarised): 22 min on 16 vCPUs (Intel Xeon).", "phono3py and FourPhonon, phonon Boltzmann transport with three-phonon scattering and randomly sampled four-phonon processes, after a fit of force constants to given forces (36 atoms, 135 three-phonon q-points): 14 min on 16 vCPUs (Intel Xeon).", "Together these used 139 vCPU-hours."]}}